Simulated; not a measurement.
{"formula": "C9H8Cl3NO2", "space_group": "P-1", "property": "relaxed structure and formation energy", "method": {"name": "r²SCAN+rVV10", "program": "dft", "known_error": "On molecular and organic crystals with hydrogen in our tests, none with a Hubbard U, it put 14 formation energies 0.1 eV per atom below their measured enthalpies, and made volumes 5% too small, on average. Its competing phases and elements may have used any of our builds. Put on one zero, their energies agreed within 0.13 meV per atom in nine of ten, but about one magnetic run in fifty ended in another state."}, "notes": ["The hull is built from a list of measured and predicted phases of these elements, in the same method. Most of those were relaxed by a learned potential and then loosely by DFT, which in a few left the potential's cell as it was.", "The formation energy leaves out zero-point energy, which matters with so much hydrogen, and in our tests those of compounds rich in N–H bonds lay 0.06 to 0.19 eV per atom below their measured enthalpies.", "The cohesive energy is relative to free atoms, and not to free molecules.", "An organic compound can lie far above the hull and still keep, since its bonds change only over high barriers.", "The groups are judged by their atoms' distances, and leave out bonds to metals.", "A label such as C1 counts that element's sites, in the structure's order.", "The formation energy is relative to graphite, H₂ molecules, O₂ molecules, N₂ molecules and Cl₂ molecules.", "Our list of phases has no other structure of this formula, so none was compared.", "In a crystal of molecules, the gap in r²SCAN+rVV10 was typically 35 to 45% narrower than by G₀W₀ in our tests."], "structure": {"cell": {"a": 7.25, "b": 7.055, "c": 10.775, "alpha": 98.33, "beta": 104.84, "gamma": 101.5}, "sites": [["C", "2i", -0.0033, 0.2467, 0.2935], ["C", "2i", 0.0599, 0.7729, 0.978], ["C", "2i", 0.1269, 0.3001, 0.1113], ["C", "2i", 0.1549, 0.3108, 0.2448], ["C", "2i", 0.1908, 0.8249, 0.799], ["C", "2i", 0.1833, 0.3224, 0.6586], ["C", "2i", 0.2192, 0.834, 0.9315], ["C", "2i", 0.2083, 0.3179, 0.5217], ["C", "2i", 0.3367, 0.1763, 0.504], ["H", "2i", 0.091, 0.8244, 0.5501], ["H", "2i", 0.0905, 0.4214, 0.6751], ["H", "2i", 0.1127, 0.1752, 0.6672], ["H", "2i", 0.2873, 0.4649, 0.5169], ["H", "2i", 0.3024, 0.3713, 0.3106], ["H", "2i", 0.3253, 0.3746, 0.7338], ["H", "2i", 0.3652, 0.8877, 1.0001], ["H", "2i", 0.3966, 0.8459, 0.4474], ["O", "2i", 0.2675, 0.0006, 0.4511], ["O", "2i", 0.4749, 0.7422, 0.4438], ["N", "2i", 0.0186, 0.2598, 0.425], ["Cl", "2i", 0.0995, 0.7909, 0.1442], ["Cl", "2i", 0.3282, 0.3791, 0.0576], ["Cl", "2i", 0.3945, 0.9019, 0.7454]], "relaxed_in": "r²SCAN+rVV10", "before_relaxation": {"source": "a measured one from the Crystallography Open Database", "space_group": "P-1", "cell": {"a": 7.34, "b": 7.344, "c": 10.961, "alpha": 98.25, "beta": 104.87, "gamma": 101.77}, "sites": [["C", "2i", 0.0038, 0.2436, 0.2859], ["C", "2i", 0.0532, 0.7709, 0.9796], ["C", "2i", 0.1304, 0.2991, 0.1074], ["C", "2i", 0.159, 0.307, 0.2385], ["C", "2i", 0.1806, 0.8264, 0.8047], ["C", "2i", 0.185, 0.3312, 0.6464], ["C", "2i", 0.2094, 0.8329, 0.9344], ["C", "2i", 0.2125, 0.3129, 0.512], ["C", "2i", 0.3376, 0.174, 0.5007], ["H", "2i", 0.062, 0.806, 0.568], ["H", "2i", 0.1093, 0.4212, 0.657], ["H", "2i", 0.1186, 0.2097, 0.6561], ["H", "2i", 0.2814, 0.4373, 0.5033], ["H", "2i", 0.2837, 0.3554, 0.2956], ["H", "2i", 0.31, 0.374, 0.7104], ["H", "2i", 0.3341, 0.8791, 0.9918], ["H", "2i", 0.417, 0.821, 0.454], ["O", "2i", 0.2693, 0.0045, 0.4544], ["O", "2i", 0.4761, 0.747, 0.4497], ["N", "2i", 0.0256, 0.2538, 0.4159], ["Cl", "2i", 0.0934, 0.7852, 0.1433], ["Cl", "2i", 0.3293, 0.3784, 0.055], ["Cl", "2i", 0.381, 0.9064, 0.7522]]}}, "values": {"formation_energy_eV_per_atom": -0.297, "energy_above_hull_meV_per_atom": 244, "cohesive_energy_eV_per_atom": 4.75, "band_gap_eV": 3.16, "gap_is_direct": false, "least_direct_gap_eV": 3.18, "density_g_per_cm3": 1.75, "volume_Å3_per_atom": 11.1, "magnetic_order": "none", "covalent_groups_of_non_metals_per_formula_unit": {"C9H8Cl3NO2": 1}, "dimensions_of_bonding": 0, "is_polar": false, "nearest_neighbours_Å": {"H–N": 1.01, "H–O": 1.01, "C–H": 1.08, "C–O": 1.23, "C–N": 1.37, "C–C": 1.38, "C–Cl": 1.72}, "neighbours": {"C1": "1 N at 1.37 Å and 2 C at 1.40 and 1.41 Å", "C2, C3 and C5": "2 C at 1.38 to 1.41 Å (119 to 122° apart) and 1 Cl at 1.72 to 1.74 Å", "C4 and C7": "1 H at 1.08 Å and 2 C at 1.38 to 1.40 Å (C–C–C 120 to 121°)", "C6": "3 H at 1.09 Å and 1 C at 1.53 Å", "C8": "1 H at 1.09 Å, 1 N at 1.44 Å and 2 C at 1.52 and 1.53 Å", "C9": "2 O at 1.23 and 1.31 Å (124° apart) and 1 C at 1.52 Å", "H1": "1 N at 1.01 Å, facing 1 O at 2.18 Å (N–H···O 165°)", "H2, H3, H4, H5, H6 and H7": "1 C at 1.08 to 1.09 Å", "H8": "1 O at 1.01 Å, facing 1 O at 1.58 Å (O–H···O 178°)", "O1": "1 C at 1.23 Å", "O2": "1 H at 1.01 Å and 1 C at 1.31 Å", "N": "1 H at 1.01 Å and 2 C at 1.37 and 1.44 Å (C–N–C 122°)", "Cl1, Cl2 and Cl3": "1 C at 1.72 to 1.74 Å"}, "lowest_mixture_of_other_formulas": [{"formula": "C", "share_of_atoms": 0.37}, {"formula": "(H3O)Cl", "space_group": "R3m", "share_of_atoms": 0.217, "formation_energy_eV_per_atom": -0.969, "structure_is_from": "the Materials Project"}, {"formula": "NH4(HCl)3Cl", "space_group": "R3c", "share_of_atoms": 0.174, "formation_energy_eV_per_atom": -0.674, "structure_is_by_analogy": true}, {"formula": "NH4Cl", "space_group": "P-43m", "share_of_atoms": 0.174, "formation_energy_eV_per_atom": -0.706, "structure_is_from": "the Materials Project"}, {"formula": "CO2", "space_group": "Pa-3", "share_of_atoms": 0.065, "formation_energy_eV_per_atom": -1.384, "structure_is_from": "the Materials Project"}], "energy_above_that_mixture_meV_per_atom": 244}, "measured": ["Measured at 298 K: a = 7.340 Å, b = 7.344 Å, c = 10.961 Å, α = 98.25°, β = 104.87° and γ = 101.77° (Fomulu et al., Crystal Growth & Design, 2002; COD 4505832). The relaxed volume is 6.6% smaller. In the measured cell, the relaxed fractional coordinates put every atom but H within 0.16 Å of its measured place, and every H within 0.35 Å. A measured place of H is often rough, above all where it was found with X-rays, which hardly see H and put it too near the atom that it is bonded to.", "Measured: volume 11.89 Å³/atom (298 K, diffraction)."], "notes_on_the_results": {"notes": ["DFT reaches this structure both by itself and after a learned potential has taken the relaxation's first steps. No distortion of lower symmetry was looked for, except any that an order of spins or orbitals brings, so the crystal may be unstable against one.", "Its volume ends 7% smaller than in the measured structure from which it began. The calculation leaves out thermal and zero-point expansion.", "The strongest bonds, judged by their lengths, form separate C₉H₈O₂NCl₃ groups, and the shortest contact between those is H–O at 1.58 Å. Between atoms other than H it is O–O at 2.59 Å.", "No moments survive from a start with parallel spins.", "The band gap is indirect, from the zone-boundary point k = (0.5, 0, 0) to a point near k = (−0.54, 0.3, 0.25). The least direct gap lies at the zone-boundary point k = (0.5, 0, 0). Here k is in the reciprocal axes of the conventional cell."]}, "run_times": {"relaxation_and_ground_state": ["The learned potential PET-MAD, first guess at the structure, which DFT may not use (46 atoms): 35 s on 4 vCPUs (AMD EPYC).", "r²SCAN+rVV10 single point, 2 runs (46 atoms, 18 k-points, spin-polarised): 17 to 27 s each on 16 vCPUs (Intel Xeon).", "r²SCAN+rVV10 relaxation, 5 runs (46 atoms): from 16 s (18 k-points, 9 steps) to 39 s (80 k-points, 2 steps) on 16 vCPUs, summing to 2.3 min.", "r²SCAN+rVV10 single point with band energies, 3 runs (46 atoms, 24 k-points): from 17 s (bands at 111 k-points) to 30 s (bands at 68 k-points) on 16 vCPUs, summing to 68 s.", "Together these used 68 vCPU-minutes."]}}